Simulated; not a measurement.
{"what": "Decomposition of MoOCl4 in the gas", "formula": "MoOCl4", "about": "The first step by which one uncharged molecule falls into two, in the gas, which competes with atomic layer deposition. Routes of several steps, chains of radicals, reactions between molecules and those on surfaces weren't searched, and any of them can be far faster. The molecule is a precursor, a co-reactant or a possible by-product of a cycle that deposits a conductor, and may never have been made. Formulas show which atoms are joined, and no multiple bonds.", "method": {"program": "The DFT code, in Gaussian basis sets, with all electrons and scalar relativity (X2C), but for the values that are marked as in plane waves.", "search": "The learned potential OrbMol-v2 searched each species' shapes, conformers and spins. It also ranked the breaking of every bond outside a ring, and the usual eliminations, in which an atom or group moves through a ring of up to six to another that then leaves. It sought the saddles of up to six with low products. DFT followed the loss of each ligand from a metal, and what the potential found likeliest of the rest. Retro-ene steps, those that break two bonds of a ring, and most within one alkyl group weren't searched.", "structures": "The lowest few forms of each low spin, and the saddles, were relaxed in PBE0-D3(BJ), which also gave the harmonic vibrations. That used x2c-TZVPPall on C and H, and the energies' basis on other atoms.", "energies": "Single points on those structures, each with a search for lower electronic states, in x2c-TZVPPall (quadruple zeta from K on) with added diffuse functions, and with no counterpoise correction. Open shells are unrestricted, and so is a singlet where that lowers it. Each species has the spin that is lowest in ωB97M-V, which is the main method, and a saddle has the molecule's. ωB97M(2) is a double hybrid, which can fail badly for a partly filled d shell.", "CCSD(T)": "On restricted Hartree–Fock orbitals, in x2c-TZVPPall, plus MP2's change on going to x2c-QZVPPall with added diffuse functions. Hf to Hg instead have cc-pwCVTZ-PP and cc-pwCVQZ-PP, with core potentials. The valence is correlated, with any shells just under it. It isn't extrapolated to a complete basis.", "plane_waves": "Four functionals that are used on metals' surfaces are shown for comparison, and enter no rate. They are PAW single points on the same structures and spins, with 10 Å or more between periodic images, and cutoffs centred on 510 or 570 eV. RPBE has no dispersion, and optB88-vdW is close kin to rev-vdW-DF2, so their agreement shows little.", "thermal_terms": "An ideal gas of rigid rotors with unscaled harmonic vibrations, in one conformer. The entropy of modes under about 100 cm⁻¹ is damped by Grimme's formula. All the methods share these terms, and the spin–orbit shift.", "charges_and_bond_orders": "Intrinsic charges come from the DFT code's own form of intrinsic atomic orbitals, and bond orders are Wiberg–Mayer indices in similar orbitals.", "rates": "A channel with a saddle has transition-state theory's rate, with no tunnelling. One without is a rough ceiling, as no path was calculated: the equilibrium constant, times the rate at which its products would rejoin at every collision of hard spheres 5 Å across. That ceiling and kT/h cap every channel. A barrier to rejoining, a change of spin or the need to line up can make the real rate lower by powers of ten. Each is then slowed to 100 Pa of N2 by Lindemann and Hinshelwood's formula, with strong collisions and harmonic states. They're forward rates alone, and an error of 10 kJ/mol changes one 8-fold at 300 °C. The shared entropies' error can be tenfold too, and isn't in the spread."}, "check_against_measurements": "On 30 measured transition metals' bond enthalpies (nearly all to F, Cl or methyl, and none of them to Zr or Hf), ωB97M-V is off by a mean of 18 kJ/mol (4.8%), and passes the marks that were set beforehand. On 19 measured enthalpies of splitting dimers (halides of Li, Na, K, Al, Ga, In, Sn and Fe, and Al2Me6), ωB97M-V is off by a mean of 5 kJ/mol (3.1%), and passes the marks that were set beforehand. Its cases on iron's chlorides hadn't all given a value. Against 5 measured rates of silanes' and aluminium alkyls' eliminations at high pressure, the rates were off by a mean factor of 18.1 in ωB97M-V, 19.8 in PBE0-D3(BJ) and 86.0 in r²SCAN-D4. As free-energy barriers, in ωB97M-V, 8 differences between them of over 0.2 eV (0.68 on average) were 29% off, and 100% had the right sign. So ωB97M-V missed our pass mark (tenfold, with differences under 50% off and 85% right in sign). No transition metal's rate was checked, nor the slowing at low pressure.", "searched": {"starts_of_the_molecule": 20, "channels_ranked_by_the_learned_potential": 3, "saddles_sought": 0, "saddles_that_it_found": 0}, "doubts": ["Some of these results are doubtful; see the notes after them."], "channels": [{"reaction": "MoOCl4 → MoOCl3 + Cl", "how": "a ligand leaves the metal", "products_less_the_molecule": {"enthalpy_at_298_K_kJ_per_mol": {"ωB97M-V": 181.2, "PBE0-D3(BJ)": 201.5, "r²SCAN-D4": 229.8, "ωB97M(2)": 202.8, "CCSD(T)": 191.8}, "agreement": "They agree on its sign, and span 49 kJ/mol, or 27% of ωB97M-V's.", "the_same_in_plane_waves": {"rev-vdW-DF2": 248.0, "r²SCAN+rVV10": 233.3, "optB88-vdW": 242.8, "RPBE": 207.0}, "spin–orbit_shift_within_those_kJ_per_mol (self-consistent two-component PBE0's)": -3.9, "PBE0-D3(BJ)_entropy_at_298_K_and_1_bar_J_per_mol_K": 160}, "ceiling_on_the_forward_rate_at_300_°C": {"log10_per_s_in_100_Pa_of_N2": {"ωB97M-V": -0.9, "PBE0-D3(BJ)": -2.3, "r²SCAN-D4": -4.3, "ωB97M(2)": -2.4, "CCSD(T)": -1.6}, "in_ωB97M-V": {"at_high_pressure": {"log10_per_s": 1.6, "Arrhenius_energy_kJ_per_mol": 178, "log10_of_the_prefactor_per_s": 17.8}, "log10_of_the_share_of_10_Pa_of_this_reactant_that_this_step_alone_would_split_at_equilibrium": -2.1}}}, {"reaction": "MoOCl4 → MoCl4 + O", "how": "a ligand leaves the metal", "products_less_the_molecule": {"enthalpy_at_298_K_kJ_per_mol": {"ωB97M-V": 424.9, "PBE0-D3(BJ)": 435.4, "r²SCAN-D4": 487.4, "ωB97M(2)": 483.5, "CCSD(T)": 459.3}, "agreement": "They agree on its sign, and span 62 kJ/mol, or 15% of ωB97M-V's.", "the_same_in_plane_waves": {"rev-vdW-DF2": 553.2, "r²SCAN+rVV10": 491.7, "optB88-vdW": 540.9, "RPBE": 494.9}, "spin–orbit_shift_within_those_kJ_per_mol (self-consistent two-component PBE0's)": -1.2, "PBE0-D3(BJ)_entropy_at_298_K_and_1_bar_J_per_mol_K": 154}, "ceiling_on_the_forward_rate_at_300_°C": {"log10_per_s_in_100_Pa_of_N2": {"ωB97M-V": -20.9, "PBE0-D3(BJ)": -21.8, "r²SCAN-D4": -26.6, "ωB97M(2)": -26.2, "CCSD(T)": -24.0}, "in_ωB97M-V": {"at_high_pressure": {"log10_per_s": -20.9, "Arrhenius_energy_kJ_per_mol": 420, "log10_of_the_prefactor_per_s": 17.4}, "log10_of_the_share_of_10_Pa_of_this_reactant_that_this_step_alone_would_split_at_equilibrium": -13.4}}}], "oligomers": {"Mo2O2Cl8 → 2 MoOCl4": {"enthalpy_at_298_K_kJ_per_mol": {"ωB97M-V": 39.5, "PBE0-D3(BJ)": 37.3, "r²SCAN-D4": 31.9, "ωB97M(2)": 48.7, "CCSD(T)": 42.6}, "agreement": "They agree on its sign, and span 17 kJ/mol, or 43% of ωB97M-V's.", "the_same_in_plane_waves": {"rev-vdW-DF2": 27.6, "r²SCAN+rVV10": 36.5, "optB88-vdW": 35.3, "RPBE": -32.1}, "spin–orbit_shift_within_those_kJ_per_mol (self-consistent two-component PBE0's)": -0.1, "PBE0-D3(BJ)_entropy_at_298_K_and_1_bar_J_per_mol_K": 175}, "log10_of_the_share_of_formula_units_that_are_single_in_10_Pa": {"100 °C": {"ωB97M-V": 0.0, "PBE0-D3(BJ)": 0.0, "r²SCAN-D4": 0.0, "ωB97M(2)": 0.0, "CCSD(T)": 0.0}, "200 °C": {"ωB97M-V": 0.0, "PBE0-D3(BJ)": 0.0, "r²SCAN-D4": 0.0, "ωB97M(2)": 0.0, "CCSD(T)": 0.0}, "300 °C": {"ωB97M-V": 0.0, "PBE0-D3(BJ)": 0.0, "r²SCAN-D4": 0.0, "ωB97M(2)": 0.0, "CCSD(T)": 0.0}, "400 °C": {"ωB97M-V": 0.0, "PBE0-D3(BJ)": 0.0, "r²SCAN-D4": 0.0, "ωB97M(2)": 0.0, "CCSD(T)": 0.0}}}, "these_channels_together": {"conditions": "10 Pa of the vapour in 100 Pa of N2. In ωB97M-V at 300 °C the fastest is MoOCl4 → MoOCl3 + Cl, which has only a ceiling. Each channel is weighted by the share of the formula units that are in its reactant.", "fastest_of_them_at_300_°C": "the same in every method", "log10_of_the_ceiling_on_the_forward_rate_per_s": {"100 °C": {"ωB97M-V": -8.4, "PBE0-D3(BJ)": -10.8, "r²SCAN-D4": -14.3, "ωB97M(2)": -11.0, "CCSD(T)": -9.7}, "200 °C": {"ωB97M-V": -3.8, "PBE0-D3(BJ)": -5.6, "r²SCAN-D4": -8.1, "ωB97M(2)": -5.7, "CCSD(T)": -4.7}, "300 °C": {"ωB97M-V": -0.9, "PBE0-D3(BJ)": -2.3, "r²SCAN-D4": -4.3, "ωB97M(2)": -2.4, "CCSD(T)": -1.6}, "400 °C": {"ωB97M-V": 1.0, "PBE0-D3(BJ)": -0.1, "r²SCAN-D4": -1.8, "ωB97M(2)": -0.2, "CCSD(T)": 0.4}}, "spread_across_methods_in_powers_of_ten": {"100 °C": 6.0, "200 °C": 4.4, "300 °C": 3.4, "400 °C": 2.8}, "°C_at_which_the_ceiling_on_the_forward_rate_reaches_0.01_per_s": {"ωB97M-V": 255, "PBE0-D3(BJ)": 310, "r²SCAN-D4": 390, "ωB97M(2)": 315, "CCSD(T)": 285}, "°C_at_which_MoOCl4 → MoOCl3 + Cl_alone_would_split_1%_of_10_Pa_of_its_reactant_at_equilibrium": {"ωB97M-V": 305, "PBE0-D3(BJ)": 375, "r²SCAN-D4": 465, "ωB97M(2)": 375, "CCSD(T)": 340}}, "species": [{"species": "MoOCl4", "spin_in_ωB97M-V": "singlet", "in_PBE0-D3(BJ)": {"ligands": [{"ligand": "Cl", "count": 4, "distances_Å": {"Mo–Cl": [2.278]}, "summed_bond_order": 0.87, "intrinsic_charge_e": -0.28}, {"ligand": "O", "count": 1, "distances_Å": {"Mo–O": [1.633]}, "summed_bond_order": 2.02, "intrinsic_charge_e": -0.33}], "centre's_charge_e": {"intrinsic": 1.46, "Bader": 2.42}, "dipole_moment_D": 0.14, "highest_filled_level_eV": -8.86, "orbital_gap_eV": 3.27, "zero_point_energy_kJ_per_mol": 23.4, "entropy_at_298_K_J_per_mol_K": 379, "atoms_Å": "Mo 0.000 0.000 0.000; Cl -0.129 1.522 -1.691; Cl -1.684 1.170 0.993; Cl -0.793 -1.820 1.118; Cl 0.762 -1.468 -1.567; O 1.337 0.433 0.831"}}, {"species": "Mo2O2Cl8", "spin_in_ωB97M-V": "singlet", "in_PBE0-D3(BJ)": {"ligands": [{"ligand": "Cl", "count": 6, "distances_Å": {"Mo–Cl": [2.273]}, "summed_bond_order": 0.89, "intrinsic_charge_e": -0.26}, {"ligand": "Cl, bridging", "count": 2, "distances_Å": {"Mo–Cl": [2.34, 3.098]}, "summed_bond_order": 0.81, "intrinsic_charge_e": -0.34}, {"ligand": "O", "count": 2, "distances_Å": {"Mo–O": [1.632]}, "summed_bond_order": 2.05, "intrinsic_charge_e": -0.31}], "distances_from_the_first_centre_to_the_others_Å": [4.292], "first_centre's_charge_e": {"intrinsic": 1.43, "Bader": 2.43}, "atoms_Å": "Mo 0.000 0.000 0.000; Cl 0.997 -1.851 0.865; Cl -0.710 -1.255 -1.751; Cl -2.413 -1.451 1.290; Cl -0.751 -2.082 3.901; O 1.283 0.799 -0.614; Mo -2.438 -0.619 3.477; Cl -1.727 0.637 5.227; Cl -3.433 1.232 2.612; Cl -0.023 0.832 2.187; Cl -1.686 1.464 -0.426; O -3.721 -1.420 4.090"}}, {"species": "MoOCl3", "spin_in_ωB97M-V": "doublet", "spins_relaxed_in_DFT": ["doublet"], "in_PBE0-D3(BJ)": {"ligands": [{"ligand": "Cl", "count": 3, "distances_Å": {"Mo–Cl": [2.248]}, "summed_bond_order": 0.91, "intrinsic_charge_e": -0.33}, {"ligand": "O", "count": 1, "distances_Å": {"Mo–O": [1.642]}, "summed_bond_order": 2.01, "intrinsic_charge_e": -0.41}], "centre's_charge_e": {"intrinsic": 1.36, "Bader": 2.18}, "atoms_Å": "Mo 0.000 0.000 0.000; Cl 0.191 -0.243 2.227; Cl 1.932 1.003 -0.547; Cl -1.539 1.508 -0.642; O 0.019 -1.398 -0.862"}}, {"species": "Cl", "spin_in_ωB97M-V": "doublet"}, {"species": "MoCl4", "spin_in_ωB97M-V": "triplet", "spins_relaxed_in_DFT": ["singlet", "triplet"], "other_low_spins'_electronic_energies_over_it_kJ_per_mol": {"broken-symmetry singlet": {"ωB97M-V": 30.9, "PBE0-D3(BJ)": 34.4, "r²SCAN-D4": 39.8, "ωB97M(2)": 31.2}}, "in_PBE0-D3(BJ)": {"ligands": [{"ligand": "Cl", "count": 4, "distances_Å": {"Mo–Cl": [2.228]}, "summed_bond_order": 1.01, "intrinsic_charge_e": -0.28}], "centre's_charge_e": {"intrinsic": 1.14, "Bader": 1.87}, "atoms_Å": "Mo 0.000 0.000 0.000; Cl -0.652 1.949 -0.861; Cl 2.114 0.161 0.684; Cl -0.155 -1.589 -1.554; Cl -1.305 -0.518 1.730"}}, {"species": "O", "spin_in_ωB97M-V": "triplet", "other_low_spins'_electronic_energies_over_it_kJ_per_mol": {"broken-symmetry singlet": {"ωB97M-V": 85.8, "PBE0-D3(BJ)": 72.3, "r²SCAN-D4": 61.5, "ωB97M(2)": 87.5}}}], "relaxed_again_in_plane_waves": {"method": "From the same search, relaxed in rev-vdW-DF2 with the spin held, and with vibrations by finite differences. Its entropy is harmonic, at 1 bar, with softer modes raised to 50 cm⁻¹.", "species": [{"species": "MoOCl4", "in_rev-vdW-DF2": {"spin": "singlet", "entropy_at_298_K_J_per_mol_K": 387, "wavenumbers_cm⁻¹_(imaginary_as_negative)": "37 151 152 169 216 249 250 298 380 394 395 1014"}}, {"species": "Mo2O2Cl8", "in_rev-vdW-DF2": {"spin": "singlet", "entropy_at_298_K_J_per_mol_K": 617, "wavenumbers_cm⁻¹_(imaginary_as_negative)": "48 51 52 57 67 93 98 110 136 142 145 163 166 188 206 208 245 245 256 257 289 290 358 361 375 380 388 399 1010 1011"}}]}, "notes_on_the_results": {"doubts": ["ωB97M-V's energy of MoOCl4 → MoCl4 + O is 34 kJ/mol below CCSD(T)'s 466 (both electronic), so the main value is unsure."]}, "run_times": ["search over shapes, conformers and spins, with the learned potential OrbMol-v2, 4 runs (5 to 12 atoms): 17 to 61 s each on 4 vCPUs (AMD EPYC, Intel Xeon).", "rev-vdW-DF2 relaxations and vibrations in plane waves, in the DFT code, 2 runs (6 to 12 atoms): 569 to 1,703 s each on 8 vCPUs (AMD EPYC).", "single points in four functionals in plane waves, in the DFT code, 6 runs (1 to 6 atoms): 57 to 276 s each on 8 vCPUs (AMD EPYC).", "single points in four functionals in plane waves, in the DFT code, in which at least one calculation stopped for want of memory, 2 runs (12 atoms): 74 to 76 s each on 8 vCPUs (AMD EPYC).", "single points in four functionals in plane waves, in the DFT code, 2 runs (12 atoms): 86 to 114 s each on 16 vCPUs (AMD EPYC).", "PBE0-D3(BJ) relaxations and vibrations, in the DFT code, 5 runs (1 to 6 atoms): 5 to 2,324 s each on 4 vCPUs (AMD EPYC).", "single points in four functionals, with PBE0's charges and bond orders, in the DFT code, 7 runs (1 to 6 atoms): 4 to 195 s each on 4 vCPUs (AMD EPYC).", "survey of the ways to fall apart, with the learned potential OrbMol-v2 (6 atoms): 25 s on 4 vCPUs (AMD EPYC).", "PBE0 single points without and with spin–orbit coupling, in the DFT code, 5 runs (1 to 6 atoms): 3 to 174 s each on 4 vCPUs (AMD EPYC).", "CCSD(T) in a triple-zeta basis, and MP2 in a quadruple-zeta one, in the DFT code (6 atoms): 35 s on 16 vCPUs (AMD EPYC).", "PBE0-D3(BJ) relaxations and vibrations, in the DFT code (12 atoms): 1,554 s on 8 vCPUs (AMD EPYC).", "single points in four functionals, with PBE0's charges and bond orders, in the DFT code (12 atoms): 191 s on 8 vCPUs (AMD EPYC).", "PBE0 single points without and with spin–orbit coupling, in the DFT code (12 atoms): 26 s on 8 vCPUs (AMD EPYC).", "CCSD(T) in a triple-zeta basis, and MP2 in a quadruple-zeta one, in the DFT code (12 atoms): 43 s on one H200.", "CCSD(T) in a triple-zeta basis, and MP2 in a quadruple-zeta one, in the DFT code, 2 runs (5 atoms): 284 to 327 s each on 8 vCPUs (AMD EPYC).", "CCSD(T) in a triple-zeta basis, and MP2 in a quadruple-zeta one, in the DFT code, 2 runs (1 atoms): 3 s each on 4 vCPUs (AMD EPYC)."]}